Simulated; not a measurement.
{"formula": "LaRh5Ge2", "space_group": "Immm", "property": "optical response and colour of a metal", "method": {"name": "r²SCAN", "program": "dft", "known_error": "In our tests on 21 metals, its reflectance near 633 nm missed the measured one by 4 percentage points in the median, but by 19 to 28 in copper, TiN and AuAl₂, and in an earlier test by 38 in VN."}, "notes": ["The spectrum is that of independent particles, without local fields or spin–orbit coupling. The free electrons' damping isn't calculated, but taken as 0.1 eV. The transitions between bands are smeared by 0.1 eV, and their lifetimes, which would smooth peaks and dips, are left out.", "A reflectance is a flat surface's at normal incidence, and the colour is that of its mirror reflection in daylight. They and ε are means over polarisations. The film is free-standing and has that mean ε, and the sunlight is AM1.5G. The sphere is far smaller than the wavelength, and a value for a range is a mean over photon energy.", "r²SCAN misplaces the f levels of La, so the transitions from or to them are unreliable.", "The lowest plasmon is taken as the first energy at which ε₁ rises through zero with an ε₂ under 2, or under 5 if that zero is sharp. The strongest peak of energy loss can lie far higher. Over 8 eV ε₁ often grazes zero, so the plasmon can be many eV wide, and another zero could have counted. Its energy hasn't been tested against measurement."], "structure": {"cell": {"a": 3.927, "b": 6.892, "c": 9.913}, "sites": [["La", "2a", 0, 0, 0], ["Rh", "2d", 0.5, 0, 0.5], ["Rh", "8l", 0, 0.1959, 0.3558], ["Ge", "4j", 0.5, 0, 0.261]], "relaxed_in": "r²SCAN", "starting_structure": "a calculated one from the Alexandria database"}, "values": {"unscreened_plasma_energy_of_free_electrons_eV": 3.8, "least_unscreened_plasma_energy_over_polarisations_eV": 3.49, "polarisation_of_plasmon_and_onset": "along a", "lowest_plasmon_eV": 20.07, "interband_onset_eV": null, "reflectance_percent": {"450 nm": 57, "550 nm": 57, "633 nm": 59, "650 nm": 59}, "permittivity_at_633_nm": {"ε1": -3.0, "ε2": 23}, "interband_ε2": {"0.5 eV": 72, "0.75 eV": 58, "1 eV": 48, "1.25 eV": 35, "1.5 eV": 29, "2 eV": 22, "3 eV": 14, "5 eV": 7.1}, "plasmonic_quality_−ε1/ε2_at_633_nm": 0.13, "colour_CIELAB": {"L*": 80, "a*": 1, "b*": 1, "C*": 1}, "sunlight_absorbed_by_an_opaque_piece_percent": 38, "daylight_through_a_10_nm_film_percent": 21, "width_of_hyperbolic_range_eV": 0.0, "absorption_of_a_small_sphere_in_water_um2_per_um3": {"400 to 700 nm": 15, "700 to 1350 nm": 4.5}, "mean_interband_ε2_from_800_to_2500_nm": 47}, "ground_state": {"method": "r²SCAN", "program": "dft", "energy_above_hull_meV_per_atom": 53, "magnetic_order": "none"}, "notes_on_the_results": {"notes": ["The free electrons' plasma energy is 3.80 eV (4.2 along a, 3.7 along b and 3.5 along c). The plasmon is given for light polarised along a, where the crystal conducts best. That polarisation's ε₁ first rises through zero at 2.35 eV, but with an ε₂ of 17 that is too damped to count as a plasmon. The lowest zero that is sharp, or has little loss, is the plasmon at 20.07 eV.", "For light polarised along a, the ε₂ of the transitions between bands is already over 1 at 0.3 eV, the lowest energy that is looked at, so no onset is given. A clear window, in which it stays under 1 just above the plasmon, is looked for only where the plasmon lies under 5 eV.", "At 633 nm, depending on the polarisation, it reflects 56% along a, 62% along b and 58% along c, a contrast of 6 points.", "The absorption of a small sphere of it in water has no strong, clear peak between 0.5 and 5 eV, but rises to 66 μm² per μm³ by 5 eV. The sphere's plasmon needs ε₁ near −3.5 and a small ε₂.", "From 1.34 eV to 1.95 eV, ε₁ is negative for one polarisation and positive for another, and that is the widest of several such stretches. But to count as hyperbolic it has to be larger in size than ε₂ in both, and no such range is 0.05 eV wide. Within that stretch it comes nearest at 1.64 eV, where ε is −3.5 + 25i along a, −13 + 31i along b and 4.0 + 25i along c."]}, "run_times": {"this_property": ["r²SCAN single point with independent-particle optics (8 atoms, 540 k-points, 270-point k-mesh for the optics, 142 bands, k·p interpolation between the k-points): 93 s on 4 vCPUs (AMD EPYC)."]}}